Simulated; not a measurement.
{"formula": "Li3Cu4F12", "space_group": "Im-3", "property": "band gap", "method": {"name": "HSE06, without phonons or spin–orbit coupling", "program": "dft", "known_error": "In our tests on 44 magnetic insulators of 3d metals, HSE06 missed the measured gap, mostly an edge of absorption, by 0.7 eV on average, and was usually too wide."}, "notes": ["HSE06 can hold up moments and open a false gap in a compound of more than divalent copper that is really a metal.", "The remaining notes are on the crystal's structure and ground state.", "Without a U, r²SCAN can turn an insulating oxide or halide with moments into a metal.", "r²SCAN can give a metal moments that are too large, or that the real one lacks, and can choose the wrong order."], "caution": "Some of these results are doubtful; see the notes after them.", "values": {"band_gap_eV": 1.0, "gap_type": "direct", "valence_top_at": "N", "conduction_bottom_at": "N", "least_direct_gap_eV": 1.0}, "structure": {"cell": {"a": 7.412}, "sites": [["Li", "6b", 0, 0.5, 0.5], ["Cu", "8c", 0.25, 0.25, 0.25], ["F", "24g", 0, 0.1868, 0.3131]], "relaxed_in": "r²SCAN", "starting_structure": "a calculated one from the Alexandria database"}, "ground_state": {"method": "r²SCAN", "program": "dft", "energy_above_hull_meV_per_atom": 37, "band_gap_eV": 0.0, "magnetic_order": "ferromagnetic", "kind_of_order_is_decided_in_this_method": false}, "notes_on_the_results": {"notes": ["Both edges belong to the minority spin.", "HSE06's state is the lower of two that were found with the d or f orbitals filled differently, by 72 meV per atom.", "The structure was relaxed as a metal's, since r²SCAN leaves it no gap.", "The remaining notes are on the crystal's structure and ground state.", "The magnetic order is undecided, since the lowest states are too close to rank with confidence.", "The Cu ions lie on a symmetry axis and, by a rough count from the net moment, may have their d level partly filled, and no run started from a Jahn–Teller distortion that alternates from ion to ion. So r²SCAN could have missed a gap that needs such a distortion, or an order of the orbitals or charges."]}, "run_times": {"this_property": ["HSE06 single point with band energies (19 atoms, 5×5×5 k-mesh, bands at 10 k-points, spin-polarised): 11 min on 16 vCPUs (Intel Xeon).", "PBEsol+U single point, 6 runs (19 atoms, 3×3×3 k-mesh, spin-polarised): 7 to 74 s each on 4 vCPUs (Intel Xeon), summing to 2.8 min.", "PBEsol+U search for the lowest filling of the orbitals (19 atoms, 3×3×3 k-mesh, spin-polarised, light settings): 4.0 min on 4 vCPUs (Intel Xeon).", "PBEsol+U single point (19 atoms, 3×3×3 k-mesh, spin-polarised): 10 s on 4 vCPUs (Intel Xeon).", "HSE06 single point with band energies, 2 runs (19 atoms, 5×5×5 k-mesh, spin-polarised): 2.0 min (bands at 10 k-points) and 2.1 min (bands at 9 k-points) on 32 vCPUs (Intel Xeon).", "Together these used 5.5 vCPU-hours."]}}